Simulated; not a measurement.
{"formula": "C13H14N6O3", "space_group": "P-1", "property": "refractive index and optical absorption", "method": {"name": "r²SCAN+rVV10 by independent particles, moved to HSE06's gap, without excitons, local fields, phonons or spin–orbit coupling", "program": "dft", "known_error": "In our tests on three crystals of molecules or rare-gas atoms the refractive index was 6 to 9% too high, partly because their relaxed cells are denser than the measured ones."}, "notes": ["Local fields, which are strong in a molecule or a molecular ion, would lower the index most along its bonds, and can halve the birefringence, though they hardly changed a carbonate's.", "The onsets rest on HSE06's gap, which is too narrow in such crystals, and leave out excitons, which lower a real edge and so take back much of that error, or reverse it. In our two tests, that gap lay 0.3 and 0.4 eV above the measured edge of absorption.", "Coordinates of k are in the reciprocal axes of the conventional cell.", "The remaining notes are on the crystal's structure and ground state.", "In a crystal of molecules, the gap in r²SCAN+rVV10 was typically 35 to 45% narrower than by G₀W₀ in our tests."], "values": {"refractive_index_at_long_wavelengths": 1.71, "electronic_permittivity": 2.93, "refractive_index_at_589_nm": 1.75, "refractive_index_at_589_nm_by_polarisation": {"at 12° from a": 1.58, "at 29° from b": 1.8, "at 45° from c": 1.86}, "birefringence_at_long_wavelengths": 0.249, "birefringence_at_589_nm": 0.274, "abbe_number": 25, "onset_of_direct_absorption_at_1_per_μm_eV": 4.28, "onset_above_band_gap_eV": 0.03, "onset_of_direct_absorption_at_10_per_μm_eV": 4.6, "direct_absorption_at_589_nm_per_μm": 0, "efficiency_of_an_ideal_solar_cell_0.5_μm_thick_by_direct_absorption_percent": 0.0}, "structure": {"cell": {"a": 8.251, "b": 9.223, "c": 10.498, "alpha": 104.24, "beta": 91.92, "gamma": 110.88}, "sites": [["C", "2i", 0.0038, 0.2417, 0.4032], ["C", "2i", 0.1765, 0.217, 0.3734], ["C", "2i", 0.2001, 0.4918, 0.264], ["C", "2i", 0.2119, 0.6213, 0.2154], ["C", "2i", 0.2103, 0.2144, 0.2273], ["C", "2i", 0.2228, 0.357, 0.1828], ["C", "2i", 0.2457, 0.6182, 0.0861], ["C", "2i", 0.2577, 0.3551, 0.0528], ["C", "2i", 0.2692, 0.485, 0.0048], ["C", "2i", 0.2812, 0.6831, 0.7223], ["C", "2i", 0.2961, 0.8485, 0.7127], ["C", "2i", 0.3815, 0.9786, 0.8413], ["C", "2i", 0.3863, 0.8946, 0.5972], ["H", "2i", 0.1749, 0.499, 0.3655], ["H", "2i", 0.1948, 0.7247, 0.2794], ["H", "2i", 0.2091, 0.6534, 0.8037], ["H", "2i", 0.2143, 0.5895, 0.6309], ["H", "2i", 0.2533, 0.7199, 0.0489], ["H", "2i", 0.2739, 0.2499, 0.9906], ["H", "2i", 0.2953, 0.4813, 0.904], ["H", "2i", 0.305, 0.955, 0.9219], ["H", "2i", 0.3368, 0.7978, 0.5053], ["H", "2i", 0.3706, 1.0024, 0.583], ["H", "2i", 0.3937, 0.0967, 0.8303], ["H", "2i", 0.4125, 0.6841, 0.7418], ["H", "2i", 0.5121, 0.9812, 0.8662], ["H", "2i", 0.526, 0.9227, 0.621], ["O", "2i", 0.0132, 0.6765, 0.4931], ["O", "2i", 0.1141, 0.8477, 0.7012], ["O", "2i", 0.2261, 0.0954, 0.1575], ["N", "2i", 0.0485, 0.1772, 0.7426], ["N", "2i", 0.0486, 0.9418, 0.3214], ["N", "2i", 0.1582, 0.0625, 0.4004], ["N", "2i", 0.3297, 0.3439, 0.4557], ["N", "2i", 0.352, 0.3412, 0.5719], ["N", "2i", 0.3943, 0.3538, 0.6788]], "relaxed_in": "r²SCAN+rVV10", "starting_structure": "a measured one from the Crystallography Open Database"}, "ground_state": {"method": "r²SCAN+rVV10", "program": "dft", "energy_above_hull_meV_per_atom": 344, "magnetic_order": "none"}, "notes_on_the_results": {"notes": ["Every transition is moved up by 1.00 eV, which makes the least direct gap 4.27 eV, as in HSE06. The band gap in HSE06 is 4.25 eV, and without phonons nothing is absorbed between the two.", "The transition across r²SCAN+rVV10's least direct gap, at a point near k = (0.27, 0.32, −0.32), is weak: its Kane energy 2|p|²/m is 0.02 eV, as a mean over polarisations. The first transition at that point whose mean Kane energy is 1 eV or more lies 0.59 eV higher.", "Some polarisation reaches 1 per μm at 4.27 eV, and at 4.81 eV all of them do, a spread of 0.54 eV. The first polarisation lies at 41° from a and the last nearly perpendicular to the bc plane, 32° apart. In between, the strongest absorption falls back to 0.27 per μm, at 4.49 eV.", "Up to 11 eV, the mean ε₂, smoothed by 0.1 eV, has peaks of 3.4 at 4.9 eV and 3.6 at 7.1 eV.", "The remaining notes are on the crystal's structure and ground state.", "Its volume ends 6% smaller than in the measured structure from which it began. The calculation leaves out thermal and zero-point expansion."]}, "run_times": {"this_property": ["HSE06 single point with band energies (72 atoms, 8 k-points, bands at 6 k-points): 41 s on 32 vCPUs (Intel Xeon).", "r²SCAN+rVV10 single point with independent-particle optics (72 atoms, 36 k-points, 288 bands, k·p interpolation between the k-points): 92 s on 16 vCPUs (Intel Xeon).", "r²SCAN+rVV10 single point with independent-particle optics (72 atoms, 36 k-points, 1 k-point for the optics, 101 empty bands): 79 s on 16 vCPUs (Intel Xeon).", "Together these used 67 vCPU-minutes."]}}